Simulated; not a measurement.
{"formula": "C2H3AgN6O2", "space_group": "P2_1/c", "property": "effective masses", "method": {"name": "r²SCAN+rVV10 without spin–orbit coupling or phonons, as the bare bands' conductivity masses, averaged over each edge's carriers at 300 K", "program": "The DFT code and BoltzTraP2 26.3.1"}, "notes": ["The layers lie in the bc plane.", "A carrier's mass is the harmonic mean over directions.", "The distance to the next band is the least at one k-point, among the states within 0.1 eV of the edge.", "Values are capped at 50 mₑ. A heavier mass is only rough, and the interpolation's noise can make it far too light.", "Coordinates of k are in the reciprocal axes of the conventional cell.", "The remaining notes are on the crystal's structure and ground state.", "r²SCAN+rVV10 puts Cu's and Ag's filled d levels too high, so such a compound's gap is typically 0.6 to 1.1 eV too narrow, and can close."], "caution": "Some of these results are doubtful; see the notes after them.", "structure": {"cell": {"a": 10.647, "b": 8.397, "c": 6.208, "beta": 102.26}, "sites": [["Ag", "4e", 0.0357, 0.0558, 0.2248], ["C", "4e", 0.2555, 0.5065, 0.237], ["C", "4e", 0.483, 0.088, 0.7548], ["O", "4e", 0.0952, 0.737, 0.0712], ["O", "4e", 0.2358, 0.5891, 0.7356], ["N", "4e", 0.1437, 0.0701, 0.7264], ["N", "4e", 0.1731, 0.2271, 0.7401], ["N", "4e", 0.2045, 0.7304, 0.686], ["N", "4e", 0.2942, 0.2502, 0.7546], ["N", "4e", 0.2921, 0.6607, 0.2575], ["N", "4e", 0.3476, 0.1064, 0.7533], ["H", "4e", 0.4592, 0.65, 0.6044], ["H", "4e", 0.5058, 0.5382, 0.2641], ["H", "4e", 0.5035, 0.1373, 0.604]], "relaxed_in": "r²SCAN+rVV10", "starting_structure": "a measured one from the Crystallography Open Database"}, "values": {"electron_mass_mₑ": 3.3, "electron_masses_by_direction_mₑ": {"at 6° from the normal to the bc plane": 2.6, "along b": 2.7, "at 6° from c": 7.0}, "electron_mass_within_layers_mₑ": 3.8, "electron_density_of_states_mass_mₑ": 3.3, "effective_density_of_conduction_states_at_300_K_per_cm3": 1.5e+20, "conduction_bottom_at": "Γ", "distance_to_the_next_conduction_band_eV": 0.08, "hole_mass_mₑ": 12, "hole_masses_by_direction_mₑ": {"along b": 6.6, "at 4° from c": 13, "at 4° from the normal to the bc plane": "over 50"}, "hole_mass_within_layers_mₑ": 8.7, "hole_density_of_states_mass_mₑ": 13, "effective_density_of_valence_states_at_300_K_per_cm3": 1.2e+21, "valence_top_at": "near k = (0.5, 0.25, 0)", "distance_to_the_next_valence_band_eV": 0.0}, "ground_state": {"method": "r²SCAN+rVV10", "program": "dft", "energy_above_hull_meV_per_atom": 533, "magnetic_order": "none"}, "notes_on_the_results": {"notes": ["Holes, whose edge lies at a point near k = (0.5, 0.25, 0): 6.59 mₑ along b, 12.7 at 4° from c and 53 at 4° from the normal to the bc plane, with a harmonic mean of 12.0. Within the layers the mass runs from 6.59 mₑ along b to 12.8 along c, with a harmonic mean of 8.70. Their density-of-states mass, with all bands and valleys, is 13.3 mₑ. At the edge's own wavevector, the next band lies 0.16 eV lower. Among the states within 0.1 eV of the edge, that vertical distance falls to zero.", "The interpolation failed our checks on a uniform k-mesh of 96 points, so these masses are from one of 288, with any finer points near the band edges."], "on_the_method": {"known_error": "We have no test on bands as narrow as its electrons' and holes', whose masses depend strongly on the functional, and whose real carriers often hop as small polarons."}}, "run_times": {"this_property": ["r²SCAN+rVV10 single point with band energies, 16 runs (56 atoms, 24 k-points): from 9 s (bands at 1 k-point) to 1.7 min (bands at 587 k-points) on 16 vCPUs (AMD EPYC), summing to 13 min.", "BoltzTraP2, band interpolation and Boltzmann transport (56 atoms, 8 bands, 733 irreducible k-points): 15 s on 4 vCPUs (Intel Xeon).", "BoltzTraP2, band interpolation and Boltzmann transport (56 atoms, 8 bands, 2,131 irreducible k-points): 82 s on 32 vCPUs (AMD EPYC).", "Together these used 4.2 vCPU-hours."]}}